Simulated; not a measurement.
{"formula": "K2Nd2IrO7", "space_group": "R-3c", "property": "infrared spectrum", "method": {"name": "r²SCAN, from the harmonic vibrations at Γ and the Born charges, with those charges from Berry phases, and with the electronic permittivity in HSE06", "program": "our DFT code", "known_error": "In our tests of r²SCAN on 200 measured infrared and Raman lines of 41 crystals, half of the frequencies were within 1.6% and nine in ten within 7%, soft ones worst, but no intensity was compared with a measurement; none of those tests used our PAW files with 4f in the core or was on a magnet."}, "notes": ["In our tests HSE06's electronic permittivity was 5% below the measured one in MnO, and 7 to 25% below PBEsol+U's in four oxides.", "By symmetry, the optical modes are 5A1g + 11Eg, seen in Raman spectra alone; 6A2u + 12Eu, seen in infrared spectra alone; and 6A1u + 6A2g, seen in neither.", "Only a few kinds of bond are examined in naming a mode's motion, so it may also stretch others.", "The magnetic order has less symmetry than the atoms, and the modes are averaged over its domains, so any splitting that it causes is left out.", "The lines are at their harmonic, transverse frequencies. Stability away from Γ wasn't calculated. Intensities are areas, averaged over directions and for a mole of the formula as it's written. A relative one has the largest as 100, and is null where symmetry forbids the line. Brackets give the direction of the field that is absorbed. Only the main shares of the kinetic energy are given.", "The values leave out spin–orbit coupling.", "The remaining notes are on the crystal's structure and ground state.", "Nd is calculated as trivalent, with its 4f electrons held in the core, so their moment and levels are left out. Its PAW file is pslibrary's, regenerated with an added f projector that was set by agreement with VASP.", "With spin–orbit coupling a gap in r²SCAN is usually too narrow, so it needn't be nearer the real one than the gap without.", "The ground state's values with spin–orbit coupling are our DFT code's without it, plus the changes that VASP finds in r²SCAN, since our DFT code can't add it with our PAW files that hold 4f electrons in the core.", "The magnetic orders were compared without spin–orbit coupling, which is strong on Ir, and can change which is lowest.", "r²SCAN can choose the wrong magnetic order, or give one to a crystal that really has none."], "caution": "Some of these results are doubtful; see the notes after them.", "structure": {"cell": {"a": 5.67, "c": 38.152}, "sites": [["K", "12c", 0, 0, 0.0869], ["Nd", "12c", 0, 0, 0.191], ["Ir", "6b", 0, 0, 0], ["O", "6a", 0, 0, 0.25], ["O", "36f", 0.0135, 0.4306, 0.1939]], "relaxed_in": "r²SCAN", "starting_structure": "a calculated one from the Materials Project"}, "values": {"infrared_active_lines": 18, "strongest_line_cm-1": 374, "its_intensity_km_per_mol": 2650, "total_intensity_km_per_mol": 9717, "highest_polar_longitudinal_frequency_cm-1": 695, "lines": [{"frequency_cm-1": 53, "symmetry": "Eu (⊥ c)", "relative_intensity": 0, "raman_active": false, "kinetic_energy": "Nd 48%, Ir 36%, O 16%"}, {"frequency_cm-1": 81, "symmetry": "Eg", "relative_intensity": null, "raman_active": true, "kinetic_energy": "K 83%, O 17%"}, {"frequency_cm-1": 82, "symmetry": "Eu (⊥ c)", "relative_intensity": 6, "raman_active": false, "kinetic_energy": "K 68%, O 26%"}, {"frequency_cm-1": 101, "symmetry": "A2u (∥ c)", "relative_intensity": 0, "raman_active": false, "kinetic_energy": "Nd 51%, Ir 40%"}, {"frequency_cm-1": 109, "symmetry": "A1u", "relative_intensity": null, "raman_active": false, "kinetic_energy": "Ir 74%, O 18%", "motion": "shifts IrO₆ groups"}, {"frequency_cm-1": 111, "symmetry": "A2g", "relative_intensity": null, "raman_active": false, "kinetic_energy": "Nd 96%"}, {"frequency_cm-1": 115, "symmetry": "Eg", "relative_intensity": null, "raman_active": true, "kinetic_energy": "Nd 57%, O 39%"}, {"frequency_cm-1": 142, "symmetry": "Eg", "relative_intensity": null, "raman_active": true, "kinetic_energy": "Nd 93%"}, {"frequency_cm-1": 147, "symmetry": "A1u", "relative_intensity": null, "raman_active": false, "kinetic_energy": "Nd 83%"}, {"frequency_cm-1": 147, "symmetry": "Eu (⊥ c)", "relative_intensity": 0, "raman_active": false, "kinetic_energy": "K 88%"}, {"frequency_cm-1": 148, "symmetry": "Eg", "relative_intensity": null, "raman_active": true, "kinetic_energy": "K 94%"}, {"frequency_cm-1": 160, "symmetry": "Eu (⊥ c)", "relative_intensity": 6, "raman_active": false, "kinetic_energy": "O 38%, Ir 33%, K 18%"}, {"frequency_cm-1": 165, "symmetry": "A1g", "relative_intensity": null, "raman_active": true, "kinetic_energy": "Nd 68%, K 30%"}, {"frequency_cm-1": 171, "symmetry": "Eu (⊥ c)", "relative_intensity": 5, "raman_active": false, "kinetic_energy": "Nd 46%, Ir 35%"}, {"frequency_cm-1": 178, "symmetry": "A1u", "relative_intensity": null, "raman_active": false, "kinetic_energy": "K 92%"}, {"frequency_cm-1": 179, "symmetry": "A1g", "relative_intensity": null, "raman_active": true, "kinetic_energy": "K 69%, Nd 31%"}, {"frequency_cm-1": 180, "symmetry": "Eg", "relative_intensity": null, "raman_active": true, "kinetic_energy": "O 49%, Nd 41%"}, {"frequency_cm-1": 182, "symmetry": "Eu (⊥ c)", "relative_intensity": 25, "raman_active": false, "kinetic_energy": "O 47%, Nd 38%"}, {"frequency_cm-1": 198, "symmetry": "A2g", "relative_intensity": null, "raman_active": false, "kinetic_energy": "K 98%"}, {"frequency_cm-1": 205, "symmetry": "Eg", "relative_intensity": null, "raman_active": true, "kinetic_energy": "O 90%", "motion": "turns IrO₆ groups"}, {"frequency_cm-1": 206, "symmetry": "A2u (∥ c)", "relative_intensity": 9, "raman_active": false, "kinetic_energy": "K 85%"}, {"frequency_cm-1": 219, "symmetry": "Eg", "relative_intensity": null, "raman_active": true, "kinetic_energy": "O 95%", "motion": "turns IrO₆ groups"}, {"frequency_cm-1": 269, "symmetry": "A2g", "relative_intensity": null, "raman_active": false, "kinetic_energy": "O 100%", "motion": "turns IrO₆ groups"}, {"frequency_cm-1": 271, "symmetry": "A1g", "relative_intensity": null, "raman_active": true, "kinetic_energy": "O 99%", "motion": "turns IrO₆ groups"}, {"frequency_cm-1": 285, "symmetry": "Eu (⊥ c)", "relative_intensity": 1, "raman_active": false, "kinetic_energy": "O 96%", "motion": "bends IrO₆ groups"}, {"frequency_cm-1": 289, "symmetry": "Eu (⊥ c)", "relative_intensity": 16, "raman_active": false, "kinetic_energy": "O 96%", "motion": "bends IrO₆ groups"}, {"frequency_cm-1": 339, "symmetry": "A2u (∥ c)", "relative_intensity": 40, "raman_active": false, "kinetic_energy": "O 85%", "motion": "bends IrO₆ groups"}, {"frequency_cm-1": 373, "symmetry": "Eu (⊥ c)", "relative_intensity": 0, "raman_active": false, "kinetic_energy": "O 82%, Ir 17%", "motion": "bends IrO₆ groups"}, {"frequency_cm-1": 373, "symmetry": "A1u", "relative_intensity": null, "raman_active": false, "kinetic_energy": "O 93%", "motion": "bends IrO₆ groups"}, {"frequency_cm-1": 374, "symmetry": "Eu (⊥ c)", "relative_intensity": 100, "raman_active": false, "kinetic_energy": "O 83%, Ir 16%", "motion": "bends IrO₆ groups"}, {"frequency_cm-1": 374, "symmetry": "A2u (∥ c)", "relative_intensity": 4, "raman_active": false, "kinetic_energy": "O 99%", "motion": "bends IrO₆ groups"}, {"frequency_cm-1": 381, "symmetry": "A2g", "relative_intensity": null, "raman_active": false, "kinetic_energy": "O 100%", "motion": "bends IrO₆ groups"}, {"frequency_cm-1": 400, "symmetry": "A1g", "relative_intensity": null, "raman_active": true, "kinetic_energy": "O 99%", "motion": "bends IrO₆ groups"}, {"frequency_cm-1": 408, "symmetry": "A1u", "relative_intensity": null, "raman_active": false, "kinetic_energy": "O 99%", "motion": "bends IrO₆ groups"}, {"frequency_cm-1": 421, "symmetry": "Eg", "relative_intensity": null, "raman_active": true, "kinetic_energy": "O 100%", "motion": "bends IrO₆ groups"}, {"frequency_cm-1": 422, "symmetry": "Eg", "relative_intensity": null, "raman_active": true, "kinetic_energy": "O 100%", "motion": "bends IrO₆ groups"}, {"frequency_cm-1": 546, "symmetry": "A2u (∥ c)", "relative_intensity": 51, "raman_active": false, "kinetic_energy": "O 98%", "motion": "stretches Nd–O"}, {"frequency_cm-1": 567, "symmetry": "Eg", "relative_intensity": null, "raman_active": true, "kinetic_energy": "O 100%", "motion": "stretches Ir–O antisymmetrically"}, {"frequency_cm-1": 569, "symmetry": "Eg", "relative_intensity": null, "raman_active": true, "kinetic_energy": "O 100%", "motion": "stretches Ir–O antisymmetrically"}, {"frequency_cm-1": 594, "symmetry": "Eu (⊥ c)", "relative_intensity": 83, "raman_active": false, "kinetic_energy": "O 92%", "motion": "stretches Ir–O antisymmetrically"}, {"frequency_cm-1": 596, "symmetry": "Eu (⊥ c)", "relative_intensity": 8, "raman_active": false, "kinetic_energy": "O 92%", "motion": "stretches Ir–O antisymmetrically"}, {"frequency_cm-1": 620, "symmetry": "A2u (∥ c)", "relative_intensity": 12, "raman_active": false, "kinetic_energy": "O 91%", "motion": "stretches Ir–O antisymmetrically"}, {"frequency_cm-1": 623, "symmetry": "A2g", "relative_intensity": null, "raman_active": false, "kinetic_energy": "O 95%", "motion": "stretches Nd–O"}, {"frequency_cm-1": 665, "symmetry": "A1u", "relative_intensity": null, "raman_active": false, "kinetic_energy": "O 89%", "motion": "stretches Ir–O antisymmetrically"}, {"frequency_cm-1": 705, "symmetry": "A2g", "relative_intensity": null, "raman_active": false, "kinetic_energy": "O 100%", "motion": "stretches Ir–O symmetrically"}, {"frequency_cm-1": 705, "symmetry": "A1g", "relative_intensity": null, "raman_active": true, "kinetic_energy": "O 100%", "motion": "stretches Ir–O symmetrically"}]}, "ground_state": {"method": "r²SCAN", "program": "our DFT code", "energy_above_hull_meV_per_atom": 0, "magnetic_order_without_4f_moments": "antiferromagnetic"}, "notes_on_the_results": {"notes": ["The second strongest line, at 594 cm⁻¹, is 83% as strong as the strongest, so a small error could make them change places.", "The Born charges, as means over directions and each element's atoms, are 1.32 for K, 3.91 for Nd, 5.84 for Ir and −2.33 for O. A line's dipole needn't follow from the mean Born charges, since their principal values run from 1.10 to 1.75 for K, from 4.17 to 6.67 for Ir and from −4.96 to −1.43 for O.", "The remaining notes are on the crystal's structure and ground state.", "The ground state's band edges weren't searched for again with spin–orbit coupling, so its gap with that may be too wide.", "Without a U, the gap in r²SCAN of a compound with moments on an open d shell can be several times too narrow."]}, "run_times": {"this_property": ["Our DFT code, r²SCAN finite-difference Γ-point phonons with their ground state (48 atoms, 36 k-points, spin-polarised): 80 min on 16 vCPUs (AMD EPYC).", "Our DFT code, r²SCAN single point with Berry-phase polarisation, 37 runs (48 atoms, 84 k-points, spin-polarised): 51 s to 4.3 min each on 16 vCPUs, summing to 96 min.", "Our DFT code, HSE06 single point (48 atoms, 12 k-points, spin-polarised): 12 min on 16 vCPUs (AMD EPYC).", "Our DFT code, HSE06 DFPT permittivity and Born charges with their ground state (48 atoms, 12 k-points, spin-polarised): 1.8 h on 32 vCPUs (Intel Xeon).", "Together these used 107 vCPU-hours."]}}